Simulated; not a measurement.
{"material": "Hg₀.₁₈₇₅Cd₀.₈₁₂₅S₀.₈₇₅Te₀.₁₂₅/InAs₀.₂₅P₀.₆₂₅Sb₀.₁₂₅ on InAs(110)", "family": "junctions between semiconductors of different families", "design": {"substrate": "InAs", "face": "110", "first": "Hg0.1875Cd0.8125S0.875Te0.125", "second": "InAs0.25P0.625Sb0.125"}, "junction": "Hg₀.₁₈₇₅Cd₀.₈₁₂₅S₀.₈₇₅Te₀.₁₂₅/InAs₀.₂₅P₀.₆₂₅Sb₀.₁₂₅ on InAs(110)", "substrate": "InAs", "face": "110", "method": "VASP. Each layer is strained to the substrate's lattice and relaxed in r²SCAN+rVV10. Its band edges are HSE06's, plus the shift that spin–orbit coupling gives the valence edge in r²SCAN. A superlattice of the two, relaxed in r²SCAN, lines them up. An alloy's conduction edge is the centre of its lowest unfolded valley. Its valence edge comes from the centre of its cell's three top levels, split again by the standard three-band formula, with its parents' calculated splitting under this strain and the cell's own strength of spin–orbit coupling.", "check_against_measurements": {"summary": "Against 14 measured junctions between families, the barrier for holes missed by 0.38 eV on average and by up to 0.75. Ten have germanium or its tin alloy as one side, six of them from one laboratory, and all ten steps came out too large in size. Only two join a III–V to a II–VI, and both came out about 0.2 eV too small. The other two, with silicon and copper chloride, came out 0.6 eV too small, and silicon-rich layers were left out of these rules after that was seen. Ten were measured on (001), where the offset depends on the interface's make-up, and all were calculated on (110). Barriers for electrons missed by 0.34 on average, their changes were no better than predicting none, and the gaps weren't scored.", "properties": {"barrier for holes": {"bar": "missed, with values 0.38 eV off on average against a bar of 0.34, though its error in a change is 0.17 where predicting no change has 0.49", "least_change_taken_as_resolved": "0.65 eV"}}, "failed": {"barrier for electrons": "an error in a change of 0.34 eV, against a bar of 0.17 and 0.33 for predicting no change"}}, "limits": "The atoms are at rest and the interfaces abrupt. Each layer is taken as coherent and uniform, whether or not it could be grown so. This method's gaps are mostly too small, by up to about 0.3 eV in cubic III–V compounds, 0.5 in cubic II–VI ones and 0.9 in ZnO, so it can close a narrow gap that is really open. Real interfaces between families mix and dope each other, which is left out. Against the centre of the top levels in cells of 256 atoms, in r²SCAN without spin–orbit coupling, an alloy's valence edge was mostly within 0.04 eV, but up to 0.12 too low in alloys of very unlike anions, whose highest, partly localised level lay up to 0.18 above it. The small cell also mixes the valleys, so the conduction edge can lie 0.3 eV above the cell's lowest level, and is then uncertain by about 0.1.", "definition": "A barrier is the step in energy that a carrier meets in passing from the first layer into the second, as the mean of the superlattice's two interfaces. For electrons it is the second layer's conduction edge less the first's, and for holes the first layer's valence edge less the second's.", "barriers_eV": {"HSE06": {"electrons": 0.105, "holes": -0.762}, "HSE06 with spin–orbit coupling": {"electrons": 0.105, "holes": -0.771}}, "alignment_as_calculated": "of type II, with electrons in the first layer and holes in the second, whose edges lie 0.44 eV apart (within the method's error of touching), though its smaller barrier is near enough to zero for the method's error to change the type", "first_layer": {"material": "Hg0.1875Cd0.8125S0.875Te0.125", "cell": "one special quasirandom structure of 32 atoms", "unstrained_a_by_Vegards_law_A": 5.954, "mean_strain_in_plane_percent": 2.22, "strain_along_growth_axis_percent": -2.39, "mean_tensile_stress_in_plane_GPa": 1.9, "mean_bond_lengths_A": {"Cd–S": 2.568, "Cd–Te": 2.786, "Hg–S": 2.597, "Hg–Te": 2.774}, "band_gap_eV": {"HSE06": 1.268, "HSE06 with spin–orbit coupling": 1.208}, "HSE06_valleys_above_conduction_edge_eV": {"Γ": [0.0], "L": [1.78, 1.74, 2.07, 2.04], "X": [2.61, 2.63, 2.52], "Δ": [2.7, 2.7, 2.6]}, "splitting_of_top_two_valence_bands_from_its_parents_under_this_strain_eV": 0.132, "small_cells_own_highest_level_above_the_valence_edge_eV": 0.073, "structure_before_relaxing": {"cell_A": [[8.607, 0.0, 0.0], [0.0, 12.172, 0.0], [0.0, 0.0, 8.31]], "symbols": ["Hg", "S", "Hg", "S", "Cd", "S", "Cd", "S", "Cd", "S", "Hg", "S", "Cd", "S", "Cd", "Te", "Cd", "S", "Cd", "S", "Cd", "S", "Cd", "S", "Cd", "S", "Cd", "S", "Cd", "Te", "Cd", "S"], "positions_A": [[0.0, 0.0, 1.039], [0.0, 1.522, 3.116], [2.152, 3.043, 3.116], [2.152, 4.564, 1.039], [0.0, 0.0, 5.194], [0.0, 1.522, 7.271], [2.152, 3.043, 7.271], [2.152, 4.564, 5.194], [0.0, 6.086, 1.039], [0.0, 7.608, 3.116], [2.152, 9.129, 3.116], [2.152, 10.65, 1.039], [0.0, 6.086, 5.194], [0.0, 7.608, 7.271], [2.152, 9.129, 7.271], [2.152, 10.65, 5.194], [4.303, 0.0, 1.039], [4.303, 1.522, 3.116], [6.455, 3.043, 3.116], [6.455, 4.564, 1.039], [4.303, 0.0, 5.194], [4.303, 1.522, 7.271], [6.455, 3.043, 7.271], [6.455, 4.564, 5.194], [4.303, 6.086, 1.039], [4.303, 7.608, 3.116], [6.455, 9.129, 3.116], [6.455, 10.65, 1.039], [4.303, 6.086, 5.194], [4.303, 7.608, 7.271], [6.455, 9.129, 7.271], [6.455, 10.65, 5.194]]}, "structure_after_relaxing": {"cell_A": [[8.607, 0.0, 0.0], [0.0, 12.172, 0.0], [0.0, 0.0, 8.219]], "symbols": ["Hg", "S", "Hg", "S", "Cd", "S", "Cd", "S", "Cd", "S", "Hg", "S", "Cd", "S", "Cd", "Te", "Cd", "S", "Cd", "S", "Cd", "S", "Cd", "S", "Cd", "S", "Cd", "S", "Cd", "Te", "Cd", "S"], "positions_A": [[0.037, -0.034, 1.029], [-0.046, 1.608, 3.032], [2.144, 2.949, 3.092], [2.114, 4.547, 1.033], [-0.165, 0.173, 5.113], [-0.025, 1.612, 7.215], [2.144, 3.013, 7.186], [2.117, 4.558, 5.126], [-0.007, 6.02, 1.032], [-0.04, 7.584, 3.059], [2.193, 8.923, 3.068], [2.16, 10.708, 1.093], [-0.005, 6.049, 5.122], [-0.056, 7.575, 7.206], [1.97, 9.091, 7.363], [2.126, 10.764, 5.142], [4.299, -0.016, 1.008], [4.344, 1.583, 3.039], [6.458, 3.041, 3.056], [6.484, 4.566, 1.037], [4.464, 0.128, 5.141], [4.323, 1.61, 7.223], [6.455, 3.054, 7.21], [6.488, 4.546, 5.119], [4.298, 5.877, 1.123], [4.374, 7.556, 3.053], [6.464, 9.105, 3.061], [6.461, 10.723, 1.053], [4.305, 5.899, 5.008], [4.327, 7.622, 7.191], [6.603, 9.255, 7.184], [6.477, 10.719, 5.087]]}}, "second_layer": {"material": "InAs0.25P0.625Sb0.125", "cell": "one special quasirandom structure of 32 atoms", "unstrained_a_by_Vegards_law_A": 6.016, "mean_strain_in_plane_percent": 1.16, "strain_along_growth_axis_percent": -0.8, "mean_tensile_stress_in_plane_GPa": 1.5, "mean_bond_lengths_A": {"In–As": 2.646, "In–P": 2.581, "In–Sb": 2.767}, "band_gap_eV": {"HSE06": 0.611, "HSE06 with spin–orbit coupling": 0.541}, "HSE06_valleys_above_conduction_edge_eV": {"Γ": [0.0], "L": [0.91, 0.92, 1.08, 1.08], "X": [1.43, 1.43, 1.41], "Δ": [1.48, 1.48, 1.47]}, "splitting_of_top_two_valence_bands_from_its_parents_under_this_strain_eV": 0.091, "small_cells_own_highest_level_above_the_valence_edge_eV": 0.006, "structure_before_relaxing": {"cell_A": [[8.607, 0.0, 0.0], [0.0, 12.172, 0.0], [0.0, 0.0, 8.449]], "symbols": ["In", "As", "In", "As", "In", "As", "In", "P", "In", "As", "In", "P", "In", "P", "In", "P", "In", "Sb", "In", "Sb", "In", "P", "In", "P", "In", "P", "In", "P", "In", "P", "In", "P"], "positions_A": [[0.0, 0.0, 1.056], [0.0, 1.522, 3.168], [2.152, 3.043, 3.168], [2.152, 4.564, 1.056], [0.0, 0.0, 5.281], [0.0, 1.522, 7.393], [2.152, 3.043, 7.393], [2.152, 4.564, 5.281], [0.0, 6.086, 1.056], [0.0, 7.608, 3.168], [2.152, 9.129, 3.168], [2.152, 10.65, 1.056], [0.0, 6.086, 5.281], [0.0, 7.608, 7.393], [2.152, 9.129, 7.393], [2.152, 10.65, 5.281], [4.303, 0.0, 1.056], [4.303, 1.522, 3.168], [6.455, 3.043, 3.168], [6.455, 4.564, 1.056], [4.303, 0.0, 5.281], [4.303, 1.522, 7.393], [6.455, 3.043, 7.393], [6.455, 4.564, 5.281], [4.303, 6.086, 1.056], [4.303, 7.608, 3.168], [6.455, 9.129, 3.168], [6.455, 10.65, 1.056], [4.303, 6.086, 5.281], [4.303, 7.608, 7.393], [6.455, 9.129, 7.393], [6.455, 10.65, 5.281]]}, "structure_after_relaxing": {"cell_A": [[8.607, 0.0, 0.0], [0.0, 12.172, 0.0], [0.0, 0.0, 8.439]], "symbols": ["In", "As", "In", "As", "In", "As", "In", "P", "In", "As", "In", "P", "In", "P", "In", "P", "In", "Sb", "In", "Sb", "In", "P", "In", "P", "In", "P", "In", "P", "In", "P", "In", "P"], "positions_A": [[-0.001, -0.09, 1.046], [0.029, 1.476, 3.192], [2.069, 3.161, 3.21], [2.154, 4.625, 1.016], [0.013, -0.128, 5.283], [0.014, 1.483, 7.358], [2.198, 3.019, 7.335], [2.15, 4.629, 5.312], [0.085, 6.235, 0.991], [0.012, 7.666, 3.201], [2.196, 9.173, 3.182], [2.15, 10.607, 1.025], [0.0, 6.077, 5.34], [0.014, 7.677, 7.344], [2.143, 9.109, 7.363], [2.15, 10.608, 5.301], [4.304, -0.121, 0.922], [4.289, 1.493, 3.179], [6.556, 3.073, 3.312], [6.455, 4.617, 1.028], [4.291, -0.16, 5.386], [4.281, 1.467, 7.347], [6.399, 2.933, 7.265], [6.454, 4.625, 5.328], [4.222, 6.258, 1.059], [4.287, 7.667, 3.203], [6.406, 9.152, 3.169], [6.455, 10.605, 1.024], [4.3, 6.106, 5.282], [4.289, 7.667, 7.353], [6.463, 9.09, 7.375], [6.456, 10.606, 5.3]]}}, "superlattice_before_relaxing": {"cell_A": [[8.607, 0.0, 0.0], [0.0, 12.172, 0.0], [0.0, 0.0, 33.317]], "symbols": ["Hg", "S", "Hg", "S", "Cd", "S", "Cd", "S", "Cd", "S", "Hg", "S", "Cd", "S", "Cd", "Te", "Cd", "S", "Cd", "S", "Cd", "S", "Cd", "S", "Cd", "S", "Cd", "S", "Cd", "Te", "Cd", "S", "Hg", "S", "Hg", "S", "Cd", "S", "Cd", "S", "Cd", "S", "Hg", "S", "Cd", "S", "Cd", "Te", "Cd", "S", "Cd", "S", "Cd", "S", "Cd", "S", "Cd", "S", "Cd", "S", "Cd", "Te", "Cd", "S", "In", "As", "In", "As", "In", "As", "In", "P", "In", "As", "In", "P", "In", "P", "In", "P", "In", "Sb", "In", "Sb", "In", "P", "In", "P", "In", "P", "In", "P", "In", "P", "In", "P", "In", "As", "In", "As", "In", "As", "In", "P", "In", "As", "In", "P", "In", "P", "In", "P", "In", "Sb", "In", "Sb", "In", "P", "In", "P", "In", "P", "In", "P", "In", "P", "In", "P"], "positions_A": [[0.037, 12.138, 1.029], [8.561, 1.608, 3.032], [2.144, 2.949, 3.092], [2.114, 4.547, 1.033], [8.442, 0.173, 5.113], [8.581, 1.612, 7.215], [2.144, 3.013, 7.186], [2.117, 4.558, 5.126], [8.6, 6.02, 1.032], [8.567, 7.584, 3.059], [2.193, 8.923, 3.068], [2.16, 10.708, 1.093], [8.602, 6.049, 5.122], [8.551, 7.575, 7.206], [1.97, 9.091, 7.363], [2.126, 10.764, 5.142], [4.299, 12.156, 1.008], [4.344, 1.583, 3.039], [6.458, 3.041, 3.056], [6.484, 4.566, 1.037], [4.464, 0.128, 5.141], [4.323, 1.61, 7.223], [6.455, 3.054, 7.21], [6.488, 4.546, 5.119], [4.298, 5.877, 1.123], [4.374, 7.556, 3.053], [6.464, 9.105, 3.061], [6.461, 10.723, 1.053], [4.305, 5.899, 5.008], [4.327, 7.622, 7.191], [6.603, 9.255, 7.184], [6.477, 10.719, 5.087], [0.037, 12.138, 9.248], [8.561, 1.608, 11.251], [2.144, 2.949, 11.311], [2.114, 4.547, 9.252], [8.442, 0.173, 13.332], [8.581, 1.612, 15.434], [2.144, 3.013, 15.405], [2.117, 4.558, 13.345], [8.6, 6.02, 9.251], [8.567, 7.584, 11.278], [2.193, 8.923, 11.287], [2.16, 10.708, 9.312], [8.602, 6.049, 13.341], [8.551, 7.575, 15.425], [1.97, 9.091, 15.582], [2.126, 10.764, 13.361], [4.299, 12.156, 9.227], [4.344, 1.583, 11.258], [6.458, 3.041, 11.275], [6.484, 4.566, 9.256], [4.464, 0.128, 13.36], [4.323, 1.61, 15.442], [6.455, 3.054, 15.429], [6.488, 4.546, 13.338], [4.298, 5.877, 9.342], [4.374, 7.556, 11.272], [6.464, 9.105, 11.28], [6.461, 10.723, 9.272], [4.305, 5.899, 13.227], [4.327, 7.622, 15.41], [6.603, 9.255, 15.403], [6.477, 10.719, 13.306], [8.606, 12.082, 17.484], [0.029, 1.476, 19.63], [2.069, 3.161, 19.648], [2.154, 4.625, 17.454], [0.013, 12.044, 21.721], [0.014, 1.483, 23.796], [2.198, 3.019, 23.773], [2.15, 4.629, 21.75], [0.085, 6.235, 17.429], [0.012, 7.666, 19.639], [2.196, 9.173, 19.62], [2.15, 10.607, 17.463], [0.0, 6.077, 21.778], [0.014, 7.677, 23.782], [2.143, 9.109, 23.801], [2.15, 10.608, 21.739], [4.304, 12.051, 17.36], [4.289, 1.493, 19.617], [6.556, 3.073, 19.75], [6.455, 4.617, 17.466], [4.291, 12.012, 21.824], [4.281, 1.467, 23.785], [6.399, 2.933, 23.703], [6.454, 4.625, 21.766], [4.222, 6.258, 17.497], [4.287, 7.667, 19.641], [6.406, 9.152, 19.607], [6.455, 10.605, 17.462], [4.3, 6.106, 21.72], [4.289, 7.667, 23.791], [6.463, 9.09, 23.813], [6.456, 10.606, 21.738], [8.606, 12.082, 25.924], [0.029, 1.476, 28.069], [2.069, 3.161, 28.088], [2.154, 4.625, 25.893], [0.013, 12.044, 30.16], [0.014, 1.483, 32.236], [2.198, 3.019, 32.212], [2.15, 4.629, 30.19], [0.085, 6.235, 25.869], [0.012, 7.666, 28.079], [2.196, 9.173, 28.059], [2.15, 10.607, 25.902], [0.0, 6.077, 30.218], [0.014, 7.677, 32.221], [2.143, 9.109, 32.241], [2.15, 10.608, 30.178], [4.304, 12.051, 25.799], [4.289, 1.493, 28.056], [6.556, 3.073, 28.189], [6.455, 4.617, 25.906], [4.291, 12.012, 30.263], [4.281, 1.467, 32.225], [6.399, 2.933, 32.143], [6.454, 4.625, 30.205], [4.222, 6.258, 25.936], [4.287, 7.667, 28.081], [6.406, 9.152, 28.046], [6.455, 10.605, 25.902], [4.3, 6.106, 30.16], [4.289, 7.667, 32.231], [6.463, 9.09, 32.253], [6.456, 10.606, 30.177]]}, "superlattice_after_relaxing": {"cell_A": [[8.607, 0.0, 0.0], [0.0, 12.172, 0.0], [0.0, 0.0, 33.317]], "symbols": ["Hg", "S", "Hg", "S", "Cd", "S", "Cd", "S", "Cd", "S", "Hg", "S", "Cd", "S", "Cd", "Te", "Cd", "S", "Cd", "S", "Cd", "S", "Cd", "S", "Cd", "S", "Cd", "S", "Cd", "Te", "Cd", "S", "Hg", "S", "Hg", "S", "Cd", "S", "Cd", "S", "Cd", "S", "Hg", "S", "Cd", "S", "Cd", "Te", "Cd", "S", "Cd", "S", "Cd", "S", "Cd", "S", "Cd", "S", "Cd", "S", "Cd", "Te", "Cd", "S", "In", "As", "In", "As", "In", "As", "In", "P", "In", "As", "In", "P", "In", "P", "In", "P", "In", "Sb", "In", "Sb", "In", "P", "In", "P", "In", "P", "In", "P", "In", "P", "In", "P", "In", "As", "In", "As", "In", "As", "In", "P", "In", "As", "In", "P", "In", "P", "In", "P", "In", "Sb", "In", "Sb", "In", "P", "In", "P", "In", "P", "In", "P", "In", "P", "In", "P"], "positions_A": [[0.036, 12.097, 0.831], [8.555, 1.498, 2.973], [2.133, 2.836, 3.036], [2.165, 4.527, 0.985], [8.447, 0.087, 5.068], [8.587, 1.502, 7.184], [2.151, 2.908, 7.138], [2.12, 4.445, 5.072], [8.611, 6.011, 0.93], [8.56, 7.458, 3.054], [2.175, 8.797, 2.972], [2.18, 10.548, 0.963], [8.605, 5.931, 5.108], [8.56, 7.475, 7.173], [1.98, 8.999, 7.271], [2.123, 10.657, 5.038], [4.298, 12.095, 0.994], [4.35, 1.491, 3.042], [6.462, 2.954, 2.981], [6.439, 4.549, 0.974], [4.465, 0.011, 5.122], [4.322, 1.496, 7.193], [6.454, 2.939, 7.143], [6.489, 4.437, 5.058], [4.294, 6.038, 0.842], [4.372, 7.451, 2.971], [6.467, 8.985, 3.046], [6.435, 10.563, 1.0], [4.305, 5.788, 4.919], [4.325, 7.504, 7.123], [6.6, 9.14, 7.142], [6.487, 10.617, 5.049], [0.045, 12.027, 9.215], [8.566, 1.502, 11.227], [2.147, 2.858, 11.261], [2.123, 4.444, 9.205], [8.453, 0.039, 13.283], [8.616, 1.456, 15.437], [2.163, 2.978, 15.455], [2.126, 4.435, 13.325], [8.604, 5.911, 9.207], [8.565, 7.447, 11.254], [2.19, 8.778, 11.218], [2.161, 10.58, 9.253], [8.61, 5.919, 13.322], [8.59, 7.576, 15.342], [1.971, 9.162, 15.637], [2.126, 10.634, 13.278], [4.3, 12.032, 9.183], [4.346, 1.483, 11.196], [6.463, 2.936, 11.185], [6.485, 4.465, 9.18], [4.462, -0.03, 13.239], [4.297, 1.436, 15.349], [6.445, 2.894, 15.338], [6.492, 4.421, 13.264], [4.303, 5.787, 9.301], [4.379, 7.424, 11.268], [6.47, 8.978, 11.237], [6.465, 10.603, 9.237], [4.312, 5.781, 13.247], [4.308, 7.625, 15.371], [6.62, 9.258, 15.452], [6.486, 10.597, 13.257], [8.6, 12.209, 17.584], [0.024, 1.599, 19.708], [2.054, 3.275, 19.716], [2.114, 4.658, 17.497], [0.008, 12.136, 21.77], [0.01, 1.596, 23.83], [2.194, 3.129, 23.825], [2.152, 4.745, 21.813], [0.058, 6.264, 17.521], [0.011, 7.781, 19.67], [2.191, 9.296, 19.703], [2.118, 10.747, 17.586], [-0.003, 6.187, 21.818], [0.009, 7.784, 23.825], [2.141, 9.215, 23.873], [2.151, 10.717, 21.822], [4.31, 12.087, 17.414], [4.286, 1.614, 19.623], [6.559, 3.189, 19.811], [6.47, 4.618, 17.47], [4.288, 12.134, 21.843], [4.279, 1.58, 23.82], [6.397, 3.048, 23.766], [6.448, 4.74, 21.828], [4.221, 6.173, 17.764], [4.288, 7.786, 19.735], [6.413, 9.274, 19.645], [6.492, 10.732, 17.512], [4.299, 6.225, 21.803], [4.289, 7.78, 23.858], [6.46, 9.201, 23.864], [6.448, 10.711, 21.788], [8.6, 12.195, 25.951], [0.03, 1.573, 28.099], [2.068, 3.256, 28.135], [2.149, 4.729, 25.948], [0.005, 12.151, 30.196], [-0.003, 1.64, 32.227], [2.219, 3.085, 32.2], [2.149, 4.742, 30.221], [0.077, 6.34, 25.912], [0.012, 7.787, 28.112], [2.195, 9.304, 28.109], [2.146, 10.728, 25.954], [-0.002, 6.197, 30.248], [-0.002, 7.677, 32.319], [2.143, 9.078, 32.205], [2.151, 10.717, 30.249], [4.302, 12.166, 25.84], [4.284, 1.578, 28.123], [6.553, 3.155, 28.272], [6.452, 4.712, 25.988], [4.295, 12.144, 30.377], [4.296, 1.587, 32.356], [6.378, 3.075, 32.22], [6.452, 4.74, 30.268], [4.22, 6.357, 25.979], [4.282, 7.792, 28.091], [6.404, 9.273, 28.09], [6.453, 10.722, 25.945], [4.3, 6.215, 30.137], [4.302, 7.683, 32.223], [6.461, 9.086, 32.224], [6.452, 10.713, 30.237]]}, "run_times": ["r²SCAN+rVV10 relaxation of a strained layer in VASP, 2 runs (32 atoms): 2,539 to 4,478 s each on 16 vCPUs (AMD EPYC, Intel Xeon).", "r²SCAN and HSE06 levels of a strained layer in VASP, 2 runs (32 atoms): 1,696 to 3,020 s each on 16 vCPUs (AMD EPYC).", "r²SCAN levels of a strained layer, without and with spin–orbit coupling, in VASP, 2 runs (32 atoms): 932 to 963 s each on 16 vCPUs (AMD EPYC).", "r²SCAN relaxation of the superlattice in VASP, 2 runs (128 atoms): 1,848 to 5,472 s each on 60 vCPUs (Intel Xeon)."]}